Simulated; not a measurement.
{"what": "The passage of one Sr atom through graphene with no defect.", "series": ["Metals through graphene with no defect (the metal changes)", "Sr through openings in graphene (the opening changes)", "Sr through sheets with no defect (the sheet changes)"], "method": "Plane-wave PAW DFT in our DFT code, with a smooth cutoff about 390 eV, Gaussian smearing of 0.05 eV, a dipole correction and a search for lower electronic states at each minimum and top. Structures, and every value that names no other method, are from r²SCAN+rVV10 on a shifted 2×2 k-mesh, at its own lattice constant. The values of HSE06+rVV10, rev-vdW-DF2, RPBE are single points at those structures, and not their own minima or saddles. HSE06's rVV10 has our DFT code's own fitted damping. RPBE has no dispersion. Each value under energies includes the change that r²SCAN+rVV10 gave on a shifted 4×4 k-mesh. The periodic cell is neutral, with one guest, and the sheet free-standing, with no substrate, metal film or field. Energies are static, with no zero-point or thermal terms, and with collinear spin and no spin–orbit coupling.", "search": "The learned potential PET-MAD-S 1.6 proposed the structures: it dropped the atom on up to ten spots of each face (or of one, where they're alike) and put it at 16 random places in the sheet, all within 2.3 Å of the cell's middle, and relaxed 6 ways through, of which 1 had its minima relaxed in DFT. The minima and tops given here were then relaxed in r²SCAN+rVV10, with every atom free and the cell fixed, the tops by a climbing elastic band. The atom was also dropped on any of the usual sites that those lacked in r²SCAN+rVV10 itself. The path is the lowest over all those hops, which may be joined through copies by symmetry. Hops that looked far lower than the highest weren't climbed. No path was tried on which the atom stays behind in place of one of the sheet's, so a lower route may exist.", "lab_check": "The barriers are unchecked, as we found no measured one for a metal's passage through a known opening. Against related measurements, mostly on supported sheets or bulk crystals, r²SCAN+rVV10 missed two of our marks. Taking a top under the free atom's energy plus 0.3 eV as passable, it gave 4 of 5 reported outcomes (3 of them inferred with DFT's help), but not the only one that was blocked, Au at bilayer silica. For K on graphene it gave a binding 46% (0.46 eV) stronger, and a height just over 7% lower, than those on graphite, against marks of 25% and 7%. It met our marks on 6 bond lengths in graphene's holes (1.2% off on average; 4 are EXAFS fits of N-doped carbon powders) and on adatoms' sites and magnetism (5 of 6 right, but not Co's site).", "known_errors": "The search can miss a lower path or minimum. A second one, with other random starts and twice the effort, moved 5 of 58 random cases' barriers by over 0.1 eV: one down by 0.4 eV (53%), and four up by 8 to 14%. Another learned potential led DFT to a barrier over 0.1 eV lower in 2 of 27 (by 4 to 5%), and to such a deeper minimum in 1 of 28 (by 7% of its binding). Cells about twice as large moved 10 barriers by 0.05 eV on average (1.5% of their mean, but 45% of the smallest), and their binding energies by up to 7%, though the cases that depend most on the k-mesh weren't among them. In 4 cases VASP, on the same structures, differed by up to 0.02 eV in the barrier (at most 8%) and up to 0.13 eV in the binding energy (29% of that one).", "definitions": "A minimum counts if the guest has pulled none of the sheet's atoms from its place, or else only where no other was found. A landing is the lowest such one that an atom dropped from that side relaxed into, which can lie within the sheet, or at which the proposed paths stopped at over 0.5 Å from the middle on that side, if the way from there has the same top. A barrier is the path's top over that landing, so it leaves out the energy to get away again afterwards. The binding energy is the free atom's and the empty sheet's, less that of the deepest minimum that counts, which needn't lie on the path. A height is over the sheet's middle plane, as that lies about the atom. The solid metal is fcc Sr.", "doubts": ["Some of these results are doubtful; see the notes after them."], "empty_sheet": {"cell": "C72", "unstrained_lattice_constant_A": 2.455, "faces_are_alike": true, "widest_straight_channel_radius_to_the_nuclei_A": 1.42, "buckling_A": 0.02, "cell_moment_muB": {"r²SCAN+rVV10": 0.0, "HSE06+rVV10": 0.0, "rev-vdW-DF2": 0.0, "RPBE": 0.0}, "work_function_of_the_upper_face_eV": 4.26}, "free_atom_moment_muB": {"r²SCAN+rVV10": 0.0, "HSE06+rVV10": 0.0, "rev-vdW-DF2": 0.0, "RPBE": 0.0}, "outcome": "In r²SCAN+rVV10 the cell's moment is 2 μB at the upper landing and 0 at the top, so the barrier assumes that the spin changes freely on the way.", "energies": {"barrier_from_above_eV": {"r²SCAN+rVV10": 13.26, "HSE06+rVV10": 13.82, "rev-vdW-DF2": 12.53, "RPBE": 12.07}, "binding_energy_eV": {"r²SCAN+rVV10": 1.25, "HSE06+rVV10": 1.01, "rev-vdW-DF2": 0.93, "RPBE": 0.36}, "top_over_the_free_atom_eV": {"r²SCAN+rVV10": 12.0, "HSE06+rVV10": 12.81, "rev-vdW-DF2": 11.6, "RPBE": 11.71}, "deepest_minimum_over_the_solid_metal_eV": {"r²SCAN+rVV10": 0.72}, "top_over_the_solid_metal_eV": {"r²SCAN+rVV10": 13.98}}, "agreement": {"barrier_from_above": "The 4 functionals span 1.75 eV (13% of r²SCAN+rVV10's value), and agree on the sign.", "binding_energy": "The 4 functionals span 0.89 eV (71% of r²SCAN+rVV10's value), and agree on the sign.", "top_over_the_free_atom": "The 4 functionals span 1.21 eV (10% of r²SCAN+rVV10's value), and agree on the sign."}, "rates": {"about": "log₁₀ of the passages a second of an atom at the upper landing, by Arrhenius's law with an assumed, and not calculated, attempt frequency of 10¹³ per second. It leaves out getting away on the far side, and the atom's leaving by easier ways.", "at_100_C": {"r²SCAN+rVV10": -166.1, "HSE06+rVV10": -173.7, "rev-vdW-DF2": -156.2, "RPBE": -150.0, "spread_in_decades": 23.6}, "at_400_C": {"r²SCAN+rVV10": -86.3, "HSE06+rVV10": -90.5, "rev-vdW-DF2": -80.8, "RPBE": -77.4, "spread_in_decades": 13.1}}, "landing_from_above": {"height_A": 2.48, "nearest_neighbours_A": {"C": [2.88, 2.88, 2.88, 2.88, 2.88, 2.88]}, "guest_hirshfeld_moment_muB": 0.88, "guest_bader_charge_e": 0.89, "largest_move_of_a_sheet_atom_A": 0.09, "cell_moment_muB": {"r²SCAN+rVV10": 1.54, "HSE06+rVV10": 1.89, "rev-vdW-DF2": 1.23, "RPBE": 1.21}, "about_the_moments": "On the finer k-mesh r²SCAN+rVV10 gives the cell 1.0 μB, so these moments, and the splitting of any levels, come partly from the coarser one.", "work_function_of_the_upper_face_eV": 3.22}, "top_of_the_path": {"height_A": 0.04, "nearest_neighbours_A": {"C": [2.24, 2.25, 2.45, 2.45, 2.57, 2.58, 2.63, 2.63]}, "guest_hirshfeld_moment_muB": 0.0, "guest_bader_charge_e": 1.41, "sheet_bonds_opened": ["C–C from 1.42 to 4.10 Å", "C–C from 1.42 to 4.08 Å"], "largest_move_of_a_sheet_atom_A": 2.44, "cell_moment_muB": {"r²SCAN+rVV10": 0.0, "HSE06+rVV10": 0.0, "rev-vdW-DF2": 0.0, "RPBE": 0.0}, "work_function_of_the_upper_face_eV": 4.74, "energy_of_bending_the_sheet_alone_eV": 15.68}, "path": {"about": "From above to below, in r²SCAN+rVV10, without the finer mesh. Energies count from the landing from above, and the images' include the smearing's entropy.", "steps": [{"minimum_eV": 0.0, "height_A": 2.48, "nearest_neighbours_A": {"C": [2.88, 2.88, 2.88, 2.88, 2.88, 2.88]}}, {"hop": "climbed", "top_eV": 13.08, "images_height_A": [2.48, 2.34, 2.0, 2.04, 0.04, -1.6, -2.16, -2.51, -2.48], "images_eV": [0.0, 0.59, 5.43, 8.88, 13.09, 10.32, 7.13, 0.35, 0.0], "images_cell_moment_muB": [1.5, 1.1, 0.0, 0.0, 0.0, 0.0, 1.9, 1.4, 1.5]}, {"minimum_eV": 0.0, "height_A": -2.48, "nearest_neighbours_A": {"C": [2.88, 2.88, 2.88, 2.88, 2.88, 2.88]}}]}, "structures": {"about": "Cartesian positions in Å, from r²SCAN+rVV10, of the guest and of 24 of the sheet's atoms about its way.", "cell": [[14.728, 0.0, 0.0], [-7.364, 12.755, 0.0], [0.0, 0.0, 14.0]], "empty": ["C 0.00 1.42 0.00", "C 1.23 0.71 0.01", "C -1.23 3.54 0.00", "C 0.00 2.83 0.00", "C 2.45 -2.83 0.00", "C 1.23 -0.71 0.01", "C 2.45 -1.42 0.01", "C 2.45 1.42 0.01", "C 3.68 0.71 0.01", "C 1.23 3.54 0.00", "C 2.45 2.83 0.01", "C 3.68 -0.71 0.01", "C -3.68 0.71 0.00", "C -2.45 -2.83 0.00", "C -1.23 -3.54 0.00", "C -3.68 -0.71 0.00", "C -2.45 -1.42 0.00", "C -2.45 1.42 0.00", "C -1.23 0.71 0.00", "C -2.45 2.83 -0.01", "C 0.00 -2.83 0.01", "C 1.23 -3.54 0.00", "C -1.23 -0.71 0.00", "C 0.00 -1.42 0.01"], "landing_from_above": ["Sr -0.01 0.00 2.42", "C 0.00 1.42 -0.08", "C 1.23 0.71 -0.08", "C -1.23 3.55 -0.01", "C 0.00 2.84 -0.03", "C 2.46 -2.84 -0.02", "C 1.23 -0.71 -0.08", "C 2.46 -1.42 -0.04", "C 2.46 1.42 -0.03", "C 3.69 0.71 -0.02", "C 1.23 3.55 -0.01", "C 2.46 2.84 -0.01", "C 3.69 -0.71 -0.02", "C -3.69 0.71 -0.02", "C -2.46 -2.84 -0.01", "C -1.23 -3.55 -0.01", "C -3.69 -0.71 -0.02", "C -2.46 -1.42 -0.03", "C -2.46 1.42 -0.03", "C -1.23 0.71 -0.08", "C -2.46 2.84 -0.02", "C 0.00 -2.84 -0.03", "C 1.23 -3.55 -0.02", "C -1.23 -0.71 -0.08", "C 0.00 -1.42 -0.08"], "top_of_the_path": ["Sr -0.84 0.01 -0.28", "C 0.10 1.56 1.04", "C 1.31 0.77 1.03", "C -1.19 3.45 -0.16", "C 0.06 2.79 0.34", "C 2.51 -2.84 0.44", "C 1.30 -0.76 1.03", "C 2.52 -1.42 0.68", "C 2.52 1.43 0.68", "C 3.75 0.71 0.58", "C 1.28 3.54 0.26", "C 2.51 2.84 0.44", "C 3.74 -0.71 0.58", "C -3.83 0.72 -0.77", "C -2.43 -2.80 -0.60", "C -1.19 -3.45 -0.16", "C -3.83 -0.72 -0.77", "C -2.69 -1.50 -1.25", "C -2.69 1.50 -1.26", "C -2.16 0.64 -2.25", "C -2.43 2.80 -0.60", "C 0.06 -2.79 0.34", "C 1.28 -3.54 0.26", "C -2.15 -0.64 -2.25", "C 0.10 -1.56 1.03"]}, "notes_on_the_results": {"doubts": ["The finer k-mesh moved r²SCAN+rVV10's binding energy from 1.05 to 1.25 eV, so it probably depends on the cell's size too."]}, "run_times": ["relaxation with r²SCAN+rVV10 in our DFT code (2 atoms): 4 s on 8 vCPUs (AMD EPYC).", "starting structures, relaxed by the learned potential PET-MAD-S 1.6 (72 atoms): 62 s on 4 vCPUs (AMD EPYC).", "r²SCAN+rVV10 relaxations in our DFT code, with searches for lower electronic states, 7 runs (72 to 73 atoms): 69 to 340 s each on 16 vCPUs (AMD EPYC).", "a search for resting places and paths, by the learned potential PET-MAD-S 1.6 (73 atoms): 719 s on 8 vCPUs (AMD EPYC).", "r²SCAN+rVV10 climbing elastic band in our DFT code, with a search for lower electronic states at its top (73 atoms): 859 s on 16 vCPUs (AMD EPYC).", "single points in our DFT code, with searches for lower electronic states, by r²SCAN+rVV10, rev-vdW-DF2, RPBE, 4 runs (1 to 73 atoms): 44 to 894 s each on 16 vCPUs (AMD EPYC, Intel Xeon).", "HSE06+rVV10 single point in our DFT code, started from r²SCAN+rVV10's, with searches for lower electronic states, 3 runs (1 to 73 atoms): 22 to 26 s each on one H200.", "single points in our DFT code, with searches for lower electronic states, by r²SCAN+rVV10 (72 atoms): 108 s on 16 vCPUs (AMD EPYC).", "HSE06+rVV10 single point in our DFT code, started from r²SCAN+rVV10's, with searches for lower electronic states (72 atoms): 30 s on one H100.", "r²SCAN+rVV10 relaxation of the solid metal in our DFT code (1 atoms): 102 s on 8 vCPUs (AMD EPYC)."]}